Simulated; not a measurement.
{"formula": "C10H8ClN", "space_group": "Pca2_1", "property": "relaxed structure and formation energy", "method": {"name": "r²SCAN+rVV10", "program": "dft", "known_error": "On molecular and organic crystals with hydrogen in our tests, none with a Hubbard U, it put 14 formation energies 0.1 eV per atom below their measured enthalpies, and made volumes 5% too small, on average. Its competing phases and elements may have used any of our builds. Put on one zero, their energies agreed within 0.13 meV per atom in nine of ten, but about one magnetic run in fifty ended in another state."}, "notes": ["The hull is built from a list of measured and predicted phases of these elements, in the same method. Most of those were relaxed by a learned potential and then loosely by DFT, which in a few left the potential's cell as it was.", "The formation energy leaves out zero-point energy, which matters with so much hydrogen.", "The cohesive energy is relative to free atoms, and not to free molecules.", "An organic compound can lie far above the hull and still keep, since its bonds change only over high barriers.", "The groups are judged by their atoms' distances, and leave out bonds to metals.", "A label such as C1 counts that element's sites, in the structure's order.", "The formation energy is relative to graphite, H₂ molecules, N₂ molecules and Cl₂ molecules.", "Our list of phases has no other structure of this formula, so none was compared.", "In a crystal of molecules, the gap in r²SCAN+rVV10 was typically 35 to 45% narrower than by G₀W₀ in our tests."], "values": {"formation_energy_eV_per_atom": -0.039, "energy_above_hull_meV_per_atom": 237, "cohesive_energy_eV_per_atom": 5.13, "band_gap_eV": 3.13, "gap_is_direct": true, "least_direct_gap_eV": 3.13, "density_g_per_cm3": 1.47, "volume_Å3_per_atom": 10.06, "magnetic_order": "none", "covalent_groups_of_non_metals_per_formula_unit": {"C10H8ClN": 1}, "dimensions_of_bonding": 0, "is_polar": true, "nearest_neighbours_Å": {"C–H": 1.08, "C–N": 1.32, "C–C": 1.37, "C–Cl": 1.73}, "neighbours": {"C1, C2, C5, C6 and C10": "1 H at 1.08 to 1.09 Å and 2 C at 1.37 to 1.42 Å (C–C–C 119 to 120°)", "C3": "3 H (2 at 1.09 and 1 at 1.10 Å) and 1 C at 1.49 Å", "C4": "2 C at 1.37 and 1.42 Å (121° apart) and 1 Cl at 1.73 Å", "C7 and C8": "1 N at 1.32 to 1.36 Å and 2 C at 1.42 to 1.49 Å", "C9": "3 C (2 at 1.41 and 1 at 1.43 Å)", "H1, H2, H3, H4, H5, H6, H7 and H8": "1 C at 1.08 to 1.10 Å", "N": "2 C at 1.32 and 1.36 Å (119° apart)", "Cl": "1 C at 1.73 Å"}, "lowest_mixture_of_other_formulas": [{"formula": "C", "share_of_atoms": 0.45}, {"formula": "NH4Cl", "space_group": "P-43m", "share_of_atoms": 0.3, "formation_energy_eV_per_atom": -0.706, "structure_is_from": "the Materials Project"}, {"formula": "CH4", "space_group": "I-43m", "share_of_atoms": 0.25, "formation_energy_eV_per_atom": -0.258, "structure_is_from": "the Materials Project"}], "energy_above_that_mixture_meV_per_atom": 237}, "structure": {"cell": {"a": 12.311, "b": 5.017, "c": 13.023}, "sites": [["C", "4a", 0.0687, 0.1472, 0], ["C", "4a", 0.0712, 0.0946, 0.1059], ["C", "4a", 0.1048, 0.3203, 0.3618], ["C", "4a", 0.1339, 0.0065, 0.9339], ["C", "4a", 0.1402, 0.9045, 0.1448], ["C", "4a", 0.1584, 0.4211, 0.5448], ["C", "4a", 0.1695, 0.4751, 0.4384], ["C", "4a", 0.2049, 0.8044, 0.9698], ["C", "4a", 0.208, 0.759, 0.078], ["C", "4a", 0.2188, 0.5628, 0.614], ["H", "4a", 0.0148, 0.2984, 0.97], ["H", "4a", 0.018, 0.2072, 0.1561], ["H", "4a", 0.0192, 0.3797, 0.3629], ["H", "4a", 0.1072, 0.1073, 0.3789], ["H", "4a", 0.102, 0.2677, 0.5697], ["H", "4a", 0.1366, 0.3545, 0.2851], ["H", "4a", 0.1448, 0.8635, 0.2265], ["H", "4a", 0.2124, 0.5292, 0.6961], ["N", "4a", 0.2343, 0.6628, 0.4024], ["Cl", "4a", 0.1274, 0.0732, 0.8035]], "relaxed_in": "r²SCAN+rVV10", "before_relaxation": {"source": "a measured one from the Crystallography Open Database", "space_group": "Pca2_1", "cell": {"a": 12.796, "b": 5.066, "c": 13.118}, "sites": [["C", "4a", 0.0726, 0.1394, 0], ["C", "4a", 0.0743, 0.0864, 0.1052], ["C", "4a", 0.1037, 0.3385, 0.3662], ["C", "4a", 0.137, 0.0033, 0.9349], ["C", "4a", 0.1412, 0.9031, 0.1442], ["C", "4a", 0.1604, 0.4333, 0.5473], ["C", "4a", 0.169, 0.4894, 0.4414], ["C", "4a", 0.2066, 0.807, 0.9716], ["C", "4a", 0.2081, 0.7614, 0.0786], ["C", "4a", 0.2208, 0.5677, 0.6149], ["H", "4a", 0.0266, 0.2701, 0.9738], ["H", "4a", 0.0285, 0.1792, 0.1495], ["H", "4a", 0.03, 0.3863, 0.3748], ["H", "4a", 0.1123, 0.1487, 0.378], ["H", "4a", 0.1127, 0.3029, 0.5707], ["H", "4a", 0.126, 0.3819, 0.2968], ["H", "4a", 0.1427, 0.8707, 0.2155], ["H", "4a", 0.2154, 0.5325, 0.6859], ["N", "4a", 0.232, 0.6711, 0.4043], ["Cl", "4a", 0.1307, 0.0669, 0.8055]]}}, "measured": ["Measured at 173 K: a = 12.796 Å, b = 5.066 Å and c = 13.118 Å (Wu et al., Acta Crystallographica E, 2009; COD 2222252). The relaxed volume is 5.4% smaller. In the measured cell, the relaxed fractional coordinates put every atom but H within 0.11 Å of its measured place, and every H within 0.24 Å. A measured place of H is often rough, above all where it was found with X-rays, which hardly see H and put it too near the atom that it is bonded to."], "notes_on_the_results": {"notes": ["DFT reaches this structure both by itself and after a learned potential has taken the relaxation's first steps. No distortion of lower symmetry was looked for, except any that an order of spins or orbitals brings, so the crystal may be unstable against one.", "Its volume ends 5% smaller than in the measured structure from which it began. The calculation leaves out thermal and zero-point expansion.", "The strongest bonds, judged by their lengths, form separate C₁₀H₈NCl groups, and the shortest contact between those is H–H at 2.17 Å. Between atoms other than H it is C–C at 3.37 Å.", "No moments survive from a start with parallel spins.", "The band gap is direct, at the zone-boundary point k = (0, 0.5, 0). The valence bands are as high at the zone-boundary point k = (0.5, 0.5, 0), to within 0.01 eV. Here k is in the reciprocal axes of the conventional cell."]}, "run_times": {"relaxation_and_ground_state": ["The learned potential PET-MAD, first guess at the structure, which DFT may not use (80 atoms): 33 s on 4 vCPUs (AMD EPYC).", "r²SCAN+rVV10 single point, 2 runs (80 atoms, 12 k-points, spin-polarised): 20 to 21 s each on 16 vCPUs (AMD EPYC).", "r²SCAN+rVV10 relaxation, 4 runs (80 atoms): from 17 s (8 k-points, 4 steps) to 55 s (12 k-points, 14 steps) on 16 vCPUs (AMD EPYC), summing to 2.2 min.", "r²SCAN+rVV10 single point with band energies, 2 runs (80 atoms, 12 k-points): 20 s (bands at 17 k-points) and 35 s (bands at 52 k-points) on 16 vCPUs (AMD EPYC).", "Together these used 63 vCPU-minutes."]}}